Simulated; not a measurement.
{"series": "Guests making the same hops into vacancies of amorphous Ta₄N, in which only the guest changes", "guest": "Ga", "host": "amorphous Ta₄N", "what": "One Ga atom on a site of Ta, hopping into a vacancy of that site's element beside it. A real glass needn't diffuse by vacancies, which can close up, above all when it's warm.", "method": "Plane-wave PAW DFT in our DFT code, in neutral cells at the host's own lattice, with a Gaussian smearing of 0.1 eV and no vibrational terms. r²SCAN relaxed the atoms to about 0.025 eV/Å, and ran climbing-image elastic bands to 0.06, at the one k-point (¼, ¼, ¼) and without the program's default test that a top has only one unstable direction. Its energies are single points with a search for lower electronic states, on a shifted 2×2×2 mesh, with a smooth cutoff centred on 510 eV, and are extrapolated to no smearing. PBEsol and RPBE have the same structures, scaled to the host's volume in that functional, with no relaxation or search of their own, so a very low barrier can come out negative. They start from r²SCAN's state, or for a foreign guest from V to Ni afresh, with a moment on it.", "search": "The learned potential PET-MAD-S 1.6 tried 24 random vacancies, each with up to three of its nearest like atoms. 21 stayed open at both ends of a hop with a barrier, and each took its easiest such hop. r²SCAN ran 12 of them for the host's own atom, and these are among those that it confirmed. So they aren't a fair sample of all its sites, and probably favour that atom over a guest. A guest starts from that atom's band. The potential also relaxed three bowed paths for it, and r²SCAN ran the lowest that went another way, if that was about as low. Other neighbours' hops, and the vacancy's way back round the guest, weren't tried.", "definitions": "The substitution energy is that of exchanging a host atom for the guest, with both elements as reservoirs. It and the binding count from any lower state to which the host relaxed once its atom was put back (host_settled_by_eV). A vacancy's formation energy is against its own element too. The binding is positive where the guest makes the vacancy cheaper to form. The barrier is the path's top over its start. The activation over the host's own atom is the guest's barrier, less that atom's on the same hop and less the binding. An element's reference is its crystal, relaxed in each functional: orthorhombic (α) Ga; body-centred cubic Ta. A rate is (kT/h) exp(−barrier/kT), with that prefactor assumed, for a guest that is already at the start. It ignores the hop back, and so is no rate of diffusion. Neighbours lie within 0.45 Å of the sum of the two covalent radii. Charges and volumes are Bader's, and are null where the program warned of unstable basins at or beside the guest, and for Be, whose charges proved erratic. Moments are Hirshfeld's, and in a host that is otherwise no magnet a small one on the cell alone may be an artefact. atoms_near lists those within 3.6 Å of the guest, by their x, y and z from it in Å. band is at the one k-point, and gives each image's distance of the guest from its start in Å, and its energy in eV. Of the other bands, an unfinished one was usually stopped as too high, so its top is no saddle, and one to no well ends under 0.05 eV below its top. band's_warnings are the program's own codes. estimated_change_at_a_relaxed_volume_eV comes from the pressures and the bulk modulus, and isn't included in any value.", "lab_check": "This sort of host hasn't been checked. In metallic glasses, changes between guests in the main method's mean activation over the host's own atom missed those in measured activation energies of diffusion by 105% of their size.", "known_errors": "Sites differ, and one guest's barriers in one host scatter by a median 60% of their mean. A missed path leaves a barrier too high. Twice as many bowed paths from another seed moved 48 barriers by a mean of 0.000 eV (0.0% of their mean size). Going from the one k-point to the mesh moved 1309 barriers of voids and vacancies by a mean of 0.05 eV (5% of their mean size), and a 3×3×3 mesh then moved 16 voids' barriers by a mean of 0.02 eV (1% of their mean size). VASP's r²SCAN, on the same structures, differed from 23 barriers by a mean of 0.005 eV (0.5% of their mean size). The test of a top's order left 13 voids' barriers unchanged, 12 of them in metallic glasses. Three more, in trial cells of nitrides, gave no comparison, as the repeat found a lower start. No larger cell was tried.", "the_host": {"cells": "3 periodic cells with no surface, chosen from four or five for a low energy and no strong Bragg peak, though so small a cell can be partly ordered or demixed. Learned potentials quenched them from the melt (NEP89, under 1 GPa, at about 200 K/ps; PET-MAD-S 1.6 at about 300 K/ps), with springs to keep hot anions from pairing. The learned PET-MAD-S 1.6 annealed each briefly and kept whichever of 650 or more local disturbances, swaps of unlike atoms among them, lowered it, and r²SCAN relaxed it to about zero stress. Such a glass can still settle further, and a deposited film can be more porous, less pure or crystalline.", "atoms_in_a_cell": {"N": 20, "Ta": 80}, "in_r²SCAN_without_spin": {"density_g_cm3": 15.5, "one_cell's_rough_bulk_modulus_GPa": 220, "states_at_the_Fermi_level_per_eV_and_atom": 0.56, "mean_Bader_charges_e": {"N": -1.79, "Ta": 0.45}}}, "over_the_hops": {"on_Ta_sites": {"substitution_energy_eV": {"count": 4, "mean": {"r²SCAN": 0.54, "PBEsol": 0.53, "RPBE": 0.55}, "r²SCAN's_range": [0.1, 0.85], "r²SCAN's_standard_error": 0.16, "methods'_agreement_beyond_0.05_eV": {"on_each_member's_sign": {"agree": 4, "disagree": 0}, "on_each_pair's_order": {"agree": 5, "disagree": 0, "too_close_to_tell": 1}}}, "binding_to_the_vacancy_eV": {"count": 3, "mean": {"r²SCAN": 0.04, "PBEsol": 0.0, "RPBE": 0.03}, "r²SCAN's_range": [-0.69, 0.61], "r²SCAN's_standard_error": 0.39, "methods'_agreement_beyond_0.05_eV": {"on_each_member's_sign": {"agree": 3, "disagree": 0}, "on_each_pair's_order": {"agree": 3, "disagree": 0}}}, "barrier_eV": {"count": 4, "mean": {"r²SCAN": 0.46, "PBEsol": 0.4, "RPBE": 0.41}, "r²SCAN's_range": [0.1, 1.19], "r²SCAN's_standard_error": 0.25, "methods'_agreement_beyond_0.05_eV": {"on_each_member's_sign": {"agree": 4, "disagree": 0}, "on_each_pair's_order": {"agree": 6, "disagree": 0}}}, "activation_over_the_host's_own_atom_eV": {"count": 3, "mean": {"r²SCAN": -0.38, "PBEsol": -0.35, "RPBE": -0.4}, "r²SCAN's_range": [-0.83, 0.33], "r²SCAN's_standard_error": 0.36, "methods'_agreement_beyond_0.05_eV": {"on_each_member's_sign": {"agree": 3, "disagree": 0}, "on_each_pair's_order": {"agree": 3, "disagree": 0}}}}}, "hops": [{"hop": 1, "cell": 1, "between_sites_of": "Ta", "barrier_eV": {"r²SCAN": 1.19, "PBEsol": 1.0, "RPBE": 1.18}, "end_over_start_eV": {"r²SCAN": 0.52, "PBEsol": 0.33, "RPBE": 0.48}, "substitution_energy_eV": {"r²SCAN": 0.85, "PBEsol": 0.85, "RPBE": 0.79}, "binding_to_the_vacancy_eV": {"r²SCAN": -0.69, "PBEsol": -0.72, "RPBE": -0.61}, "activation_over_the_host's_own_atom_eV": {"r²SCAN": 0.33, "PBEsol": 0.25, "RPBE": 0.28}, "barrier_of_the_host's_own_atom_eV": {"r²SCAN": 1.56, "PBEsol": 1.47, "RPBE": 1.51}, "vacancy's_formation_energy_with_no_guest_eV": {"r²SCAN": 3.41, "PBEsol": 3.53, "RPBE": 2.99}, "log10_of_the_hop's_rate_per_s": {"100 °C": {"r²SCAN": -3.2, "PBEsol": -0.6, "RPBE": -3.0, "spread": 2.6}, "400 °C": {"r²SCAN": 4.2, "PBEsol": 5.7, "RPBE": 4.3, "spread": 1.5}}, "in_r²SCAN": {"with_no_vacancy": {"distance_from_the_site_Å": 0.6, "neighbours": {"Ta": {"count": 8, "shortest_Å": 2.68, "mean_Å": 2.87}}, "charge_e": -0.56, "volume_Å³": 17.9, "moment_μB": 0.0}, "at_the_start": {"neighbours": {"Ta": {"count": 8, "shortest_Å": 2.69, "mean_Å": 2.89}}, "charge_e": -0.45, "volume_Å³": 18.4, "moment_μB": 0.0, "atoms_near": "N -2.15 0.94 -1.21; Ta -0.70 1.39 2.20; Ta 1.11 2.45 0.20; Ta 1.71 -2.10 -0.14; Ta -0.27 -1.80 2.09; Ta 2.52 0.64 -1.35; Ta 2.48 0.13 1.69; Ta -1.60 2.65 -0.20; N -0.57 -0.96 -2.90; Ta -3.11 0.23 0.51; Ta -1.81 -2.97 0.24; N 3.43 -0.78 -0.04; Ta -2.53 -0.65 -2.46"}, "at_the_top": {"neighbours": {"N": {"count": 2, "shortest_Å": 2.08, "mean_Å": 2.09}, "Ta": {"count": 7, "shortest_Å": 2.66, "mean_Å": 3.04}}, "charge_e": 0.67, "volume_Å³": 14.8, "moment_μB": 0.0, "atoms_near": "N -1.96 -0.14 0.70; N -0.35 -1.84 -0.95; N 1.91 -0.16 -1.48; Ta 1.22 1.21 2.03; Ta 2.82 -0.45 0.47; Ta -1.53 1.69 1.83; Ta -2.42 -1.74 -0.59; Ta 1.72 -2.33 -1.34; Ta 0.32 3.24 -0.26; Ta 2.41 1.92 -1.21; N 0.21 3.06 1.84"}, "moving_most_across_the_top": "the guest", "at_the_end": {"neighbours": {"N": {"count": 1, "shortest_Å": 2.31, "mean_Å": 2.31}, "Ta": {"count": 9, "shortest_Å": 2.72, "mean_Å": 2.96}}, "charge_e": -0.17, "volume_Å³": 17.0, "moment_μB": 0.0}, "jump_Å": 3.54, "neighbours_left_behind": 7, "other_atoms_that_moved_over_1_Å": [], "band": [[0.0, 0.0], [0.7, 0.57], [1.4, 1.05], [2.2, 1.22], [2.6, 1.12], [3.2, 0.71], [3.5, 0.5]], "moved_with_spin": false, "rise_in_the_cell's_pressure_from_start_to_top_GPa": -0.52, "estimated_change_at_a_relaxed_volume_eV": {"barrier": 0.0}}}, {"hop": 2, "cell": 1, "between_sites_of": "Ta", "no_binding": "The guest's places with and without the vacancy are 1.3 Å apart, so the difference between two sites might count as binding.", "doubts": ["At the start, the guest lies over 1 Å from its place in the hop of the host's own atom."], "barrier_eV": {"r²SCAN": 0.1, "PBEsol": 0.08, "RPBE": 0.08}, "end_over_start_eV": {"r²SCAN": -0.16, "PBEsol": -0.1, "RPBE": -0.11}, "substitution_energy_eV": {"r²SCAN": 0.65, "PBEsol": 0.66, "RPBE": 0.64}, "barrier_of_the_host's_own_atom_eV": {"r²SCAN": 0.37, "PBEsol": 0.37, "RPBE": 0.33}, "vacancy's_formation_energy_with_no_guest_eV": {"r²SCAN": 1.6, "PBEsol": 1.64, "RPBE": 1.47}, "log10_of_the_hop's_rate_per_s": {"100 °C": {"r²SCAN": 11.5, "PBEsol": 11.9, "RPBE": 11.8, "spread": 0.4}, "400 °C": {"r²SCAN": 12.4, "PBEsol": 12.6, "RPBE": 12.6, "spread": 0.2}}, "in_r²SCAN": {"with_no_vacancy": {"distance_from_the_site_Å": 0.7, "neighbours": {"Ta": {"count": 9, "shortest_Å": 2.56, "mean_Å": 2.9}}, "charge_e": -0.49, "volume_Å³": 17.3, "moment_μB": 0.0}, "at_the_start": {"neighbours": {"Ta": {"count": 8, "shortest_Å": 2.73, "mean_Å": 2.94}}, "charge_e": -0.4, "volume_Å³": 19.3, "moment_μB": 0.0, "atoms_near": "Ta 2.38 1.18 0.62; Ta -0.71 -2.57 0.68; Ta 1.40 -1.19 2.08; Ta 2.24 -1.13 -1.21; N -2.40 0.68 -1.48; Ta 0.22 1.47 2.52; Ta -2.54 -1.27 -0.92; Ta 0.28 3.16 0.17; N -0.04 2.69 -2.01; Ta -0.46 -2.05 -2.62; Ta 1.84 1.94 -2.31"}, "at_the_top": {"neighbours": {"Ta": {"count": 9, "shortest_Å": 2.64, "mean_Å": 3.0}}, "charge_e": -0.39, "volume_Å³": 19.3, "moment_μB": 0.0, "atoms_near": "Ta 0.82 1.47 2.04; Ta -0.20 -2.69 0.11; Ta 1.94 -1.27 1.49; Ta -1.94 -1.40 -1.59; N -1.85 0.57 -2.14; Ta 2.86 1.08 0.02; Ta -0.50 -1.55 2.70; Ta 0.81 3.07 -0.41; Ta -3.03 1.03 -0.41; Ta 2.57 -1.23 -1.79; Ta -2.26 1.00 2.36"}, "moving_most_across_the_top": "the guest", "at_the_end": {"neighbours": {"Ta": {"count": 8, "shortest_Å": 2.64, "mean_Å": 2.77}}, "charge_e": -0.75, "volume_Å³": 19.3, "moment_μB": 0.0}, "jump_Å": 1.73, "neighbours_left_behind": 4, "other_atoms_that_moved_over_1_Å": [], "band": [[0.0, 0.0], [0.2, 0.02], [0.6, 0.09], [0.8, 0.11], [1.0, 0.09], [1.5, -0.08], [1.7, -0.15]], "moved_with_spin": false, "rise_in_the_cell's_pressure_from_start_to_top_GPa": 0.02, "estimated_change_at_a_relaxed_volume_eV": {"barrier": 0.0}}}, {"hop": 3, "cell": 2, "between_sites_of": "Ta", "barrier_eV": {"r²SCAN": 0.35, "PBEsol": 0.39, "RPBE": 0.24}, "end_over_start_eV": {"r²SCAN": -0.13, "PBEsol": -0.08, "RPBE": -0.06}, "substitution_energy_eV": {"r²SCAN": 0.1, "PBEsol": 0.18, "RPBE": 0.15}, "binding_to_the_vacancy_eV": {"r²SCAN": 0.61, "PBEsol": 0.6, "RPBE": 0.56}, "activation_over_the_host's_own_atom_eV": {"r²SCAN": -0.83, "PBEsol": -0.77, "RPBE": -0.85}, "barrier_of_the_host's_own_atom_eV": {"r²SCAN": 0.56, "PBEsol": 0.56, "RPBE": 0.53}, "vacancy's_formation_energy_with_no_guest_eV": {"PBEsol": 4.45, "RPBE": 4.03}, "log10_of_the_hop's_rate_per_s": {"100 °C": {"r²SCAN": 8.1, "PBEsol": 7.7, "RPBE": 9.7, "spread": 2.0}, "400 °C": {"r²SCAN": 10.5, "PBEsol": 10.3, "RPBE": 11.4, "spread": 1.1}}, "in_r²SCAN": {"with_no_vacancy": {"distance_from_the_site_Å": 0.5, "neighbours": {"Ta": {"count": 10, "shortest_Å": 2.65, "mean_Å": 2.93}}, "charge_e": -0.71, "volume_Å³": 18.1, "moment_μB": 0.0}, "at_the_start": {"neighbours": {"N": {"count": 1, "shortest_Å": 2.21, "mean_Å": 2.21}, "Ta": {"count": 7, "shortest_Å": 2.68, "mean_Å": 2.84}}, "charge_e": -0.39, "volume_Å³": 19.0, "moment_μB": 0.0, "atoms_near": "N 1.86 0.44 1.11; Ta -1.87 0.56 -1.83; Ta -0.21 -2.77 0.26; Ta 0.79 -0.48 2.64; Ta 2.69 0.48 -0.78; Ta 0.56 1.98 -1.99; Ta -2.13 -1.00 1.65; Ta -1.15 1.60 2.31; N -0.22 2.98 1.13; Ta 2.61 -2.33 -0.74; Ta -1.62 3.17 -0.42"}, "at_the_top": {"neighbours": {"Ta": {"count": 6, "shortest_Å": 2.63, "mean_Å": 2.87}}, "charge_e": -0.34, "volume_Å³": 19.8, "moment_μB": 0.0, "atoms_near": "Ta -2.08 1.29 -0.95; Ta -0.28 -2.24 1.41; N 0.89 -2.48 -0.81; Ta 0.40 2.62 -0.94; Ta 2.59 1.07 0.24; N 1.80 1.03 2.12; Ta 2.51 -1.75 0.29; Ta -2.73 -1.78 0.07; Ta -2.04 -0.86 -2.68; Ta -2.26 -0.41 2.74; Ta 0.67 0.11 3.53"}, "moving_most_across_the_top": "the guest", "at_the_end": {"neighbours": {"N": {"count": 2, "shortest_Å": 2.24, "mean_Å": 2.3}, "Ta": {"count": 9, "shortest_Å": 2.81, "mean_Å": 3.0}}, "charge_e": -0.07, "volume_Å³": 16.9, "moment_μB": 0.0}, "jump_Å": 2.6, "neighbours_left_behind": 5, "other_atoms_that_moved_over_1_Å": [], "band": [[0.0, 0.0], [0.2, 0.06], [0.7, 0.27], [1.2, 0.35], [1.6, 0.26], [2.2, -0.06], [2.5, -0.17], [2.6, -0.16]], "band's_warnings": ["neb_end_point"], "moved_with_spin": false, "rise_in_the_cell's_pressure_from_start_to_top_GPa": 0.36, "estimated_change_at_a_relaxed_volume_eV": {"barrier": 0.0}}}, {"hop": 4, "cell": 3, "between_sites_of": "Ta", "barrier_eV": {"r²SCAN": 0.21, "PBEsol": 0.16, "RPBE": 0.13}, "end_over_start_eV": {"r²SCAN": -1.48, "PBEsol": -1.62, "RPBE": -1.49}, "substitution_energy_eV": {"r²SCAN": 0.54, "PBEsol": 0.42, "RPBE": 0.59}, "binding_to_the_vacancy_eV": {"r²SCAN": 0.21, "PBEsol": 0.12, "RPBE": 0.14}, "activation_over_the_host's_own_atom_eV": {"r²SCAN": -0.63, "PBEsol": -0.52, "RPBE": -0.65}, "barrier_of_the_host's_own_atom_eV": {"r²SCAN": 0.63, "PBEsol": 0.56, "RPBE": 0.64}, "vacancy's_formation_energy_with_no_guest_eV": {"r²SCAN": 2.87, "PBEsol": 2.98, "RPBE": 2.57}, "log10_of_the_hop's_rate_per_s": {"100 °C": {"r²SCAN": 10.1, "PBEsol": 10.8, "RPBE": 11.1, "spread": 1.0}, "400 °C": {"r²SCAN": 11.6, "PBEsol": 12.0, "RPBE": 12.2, "spread": 0.6}}, "in_r²SCAN": {"with_no_vacancy": {"distance_from_the_site_Å": 0.2, "neighbours": {"N": {"count": 2, "shortest_Å": 2.11, "mean_Å": 2.13}, "Ta": {"count": 9, "shortest_Å": 2.62, "mean_Å": 2.8}}, "charge_e": -0.35, "volume_Å³": 14.5, "moment_μB": 0.0}, "at_the_start": {"neighbours": {"N": {"count": 2, "shortest_Å": 2.09, "mean_Å": 2.1}, "Ta": {"count": 7, "shortest_Å": 2.59, "mean_Å": 2.7}}, "charge_e": -0.23, "volume_Å³": 15.7, "moment_μB": 0.0, "atoms_near": "N -1.05 -1.44 1.10; N 1.73 0.83 -0.87; Ta 1.34 2.05 0.82; Ta 1.49 -1.01 -1.89; Ta -0.70 0.21 2.54; Ta -1.47 0.55 -2.20; Ta -1.13 -2.31 -0.92; Ta -2.71 -0.22 0.29; Ta -1.51 2.50 0.17; Ta 0.73 -2.92 1.56; N -2.56 1.12 1.93; Ta 0.99 2.29 -2.32; N -1.18 2.70 -2.07"}, "at_the_top": {"neighbours": {"N": {"count": 2, "shortest_Å": 2.12, "mean_Å": 2.13}, "Ta": {"count": 6, "shortest_Å": 2.58, "mean_Å": 2.79}}, "charge_e": 0.0, "volume_Å³": 17.0, "moment_μB": 0.0, "atoms_near": "N -1.79 -0.92 0.69; N 0.96 1.37 -1.34; Ta 0.77 -0.46 -2.41; Ta -1.36 0.75 2.12; Ta 0.61 2.57 0.33; Ta 0.08 -2.48 1.20; Ta -1.75 -1.78 -1.31; Ta -3.28 0.33 -0.13; N 2.17 -2.24 1.24; Ta -2.02 1.10 -2.50"}, "moving_most_across_the_top": "the guest", "at_the_end": {"neighbours": {"N": {"count": 1, "shortest_Å": 2.24, "mean_Å": 2.24}, "Ta": {"count": 9, "shortest_Å": 2.76, "mean_Å": 3.01}}, "charge_e": -0.23, "volume_Å³": 18.6, "moment_μB": 0.0}, "jump_Å": 3.13, "neighbours_left_behind": 8, "other_atoms_that_moved_over_1_Å": [], "band": [[0.0, 0.0], [0.4, 0.13], [0.9, 0.23], [1.4, 0.12], [1.8, -0.28], [2.3, -0.97], [2.7, -1.34], [3.1, -1.54]], "moved_with_spin": false, "rise_in_the_cell's_pressure_from_start_to_top_GPa": -0.07, "estimated_change_at_a_relaxed_volume_eV": {"barrier": 0.0}}}], "run_times": ["r²SCAN relaxations and elastic bands in our DFT code, for a hop into a vacancy, 7 runs (99 atoms): 32 to 48 s each on one H100.", "searches for lower electronic states, and single points in r²SCAN, PBEsol and RPBE, in our DFT code, 6 runs (99 to 100 atoms): 51 to 147 s each on one H200.", "a search for paths on the learned potential PET-MAD-S 1.6, 4 runs (99 atoms): 388 to 667 s each on 4 vCPUs (AMD EPYC, Intel Xeon).", "searches for lower electronic states, and single points in r²SCAN, PBEsol and RPBE, in our DFT code, 9 runs (99 to 100 atoms): 51 to 163 s each on one H100.", "r²SCAN relaxations in our DFT code, of a guest on the host's site, 4 runs (100 atoms): 332 to 474 s each on 8 vCPUs (AMD EPYC 9755).", "r²SCAN relaxations and elastic bands in our DFT code, for a hop into a vacancy (99 atoms): 36 s on one H200.", "r²SCAN relaxation of an element's crystal in our DFT code, 2 runs (1 to 4 atoms): 11 to 23 s each on 8 vCPUs (AMD EPYC).", "PBEsol relaxation of an element's crystal in our DFT code, 2 runs (1 to 4 atoms): 8 to 18 s each on 8 vCPUs (AMD EPYC).", "RPBE relaxation of an element's crystal in our DFT code, 2 runs (1 to 4 atoms): 9 to 18 s each on 8 vCPUs (AMD EPYC)."]}